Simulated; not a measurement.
{"material": "amorphous La₂Si₂O₇", "defect": "Sn in place of Si", "method": "These results are calculated by density functional theory, in the hybrid HSE06 unless a key names another functional. The film is modelled by 6 periodic cells, with no surface, which were chosen from 8 for a low energy, a wide gap and few dangling bonds. First the learned potential PET-MAD-S 1.6 quenched them from the melt at about 70 K/ps, with springs to keep hot anions from pairing. r²SCAN then aged each by keeping whichever of over 100 local disturbances lowered it, and r²SCAN+rVV10 relaxed it to zero stress. Plain r²SCAN then relaxed its atoms once more. Each site is a random Si atom of a cell. The film only relaxes about the defect, and isn't melted or annealed with it, so an impurity that was there during growth may be bonded otherwise. Our plane-wave PAW DFT code relaxed each charge at fixed volume and spin, first in r²SCAN (500 eV) from distorted starts and from the neighbouring charges' structures, and then in HSE06 (450 eV) from the best of those, at Γ. Spin–orbit coupling and zero-point motion are left out. Charged cells have Kumagai and Oba's correction, and vertical levels that of Gake et al., both in our own code, with the film's dielectric constants from perturbation theory in r²SCAN, at Γ in one to three of its cells.", "known_error": "In our tests, mostly on vacancies, H and main-group guests in oxides and nitrides, a site's thermodynamic level in HSE06 moved by 0.05 eV in VASP at the same structures (root mean square), by 0.2 in a cell four times as large, and by 0.2 with 60% more starts, which moved a mean of six sites by 0.1. Most hardly moved, and a few by 1 eV or more. Those starts moved HSE06's vertical levels by 0.4 eV, and formation energies in both HSE06 and r²SCAN by 0.2, apart from two sites in Si₃N₄. Where we compared them, HSE06's gaps of such cells lay from about 1.5 eV under measured ones (SiO₂ and AlN) to about 1 over (Nb₂O₅), so whether a level near an edge is in a real film's gap isn't settled.", "check_against_measurements": "In HSE06, eleven vertical levels in amorphous oxides were 0.9 eV from measured absorption, photoemission and detrapping energies (root mean square), which misses our bar of 0.6, though an absorption also has the attraction that these leave out. The error in a change was 1.2 eV, against 2.1 for predicting none. HSE06's thermodynamic levels in two silicate glasses failed against redox potentials in melts: under 80% of pairs were in order, and changes were worse than predicting none. A melt compensates each charge and these cells don't, and the errors follow the defect's charge, by about 1 eV for each unit.", "definitions": "A level is the Fermi level at which two relaxed charges are equal in energy, whatever barrier lies between them. A vertical level keeps the atoms of its first charge, and has no attraction between electron and hole. Each method's edges are its own highest filled and lowest empty levels of the same cell with nothing added. They can be tail states, and they and the film's own traps can lie on the miscoordinated atoms that a fast quench leaves. U is the level at which a charge gains an electron less that at which it loses one. It is given only at sites where every carrier is on or beside the defect, and the spin on the Sn changes in both steps with no bond between anions made or broken, so its mean needn't be the difference of the mean levels. A carrier counts as spread if under about half of it lies in a sphere of 15 atoms' volume. So small a cell can't hold a shallow, hydrogen-like state. A state with no unpaired electron is spin-restricted. Each method has its own state of each charge, which is the lowest that it found, except that one with a spread carrier has to be 0.7 eV lower to count, and one with a carrier trapped elsewhere 0.5 eV. Charges that weren't tried can be lower, as the film itself can trap further carriers. A bond is any contact within 0.45 Å of the covalent radii's sum that no third atom bridges at over 80°. Formation energies have the Fermi level at the method's own valence edge, and exchange atoms with grey Sn and Si. They leave out what the glass itself gained, where undoing the defect shows a gain. If the Sn held all the change, its formal valence would be the charge plus 4.", "charges_tried": ["+1", "0", "−1", "−2"], "sites": 6, "levels": [{"charges": "+1/0", "above_valence_edge_in_hse06_ev": {"mean": 0.98, "standard_deviation": 0.37, "sites": 6}, "below_conduction_edge_in_hse06_ev": {"mean": 4.86, "standard_deviation": 0.36, "sites": 6}, "above_valence_edge_by_site_in_hse06_ev": [0.84, 1.27, 1.06, 0.74, 0.47, 1.49], "above_valence_edge_where_all_carriers_are_on_or_beside_the_defect_in_hse06_ev": {"mean": 0.86, "standard_deviation": 0.4, "sites": 3}, "above_valence_edge_in_r2scan_ev": {"mean": 0.29, "standard_deviation": 0.27, "sites": 6}, "notes_on_hse06": ["At 3 of the 6 sites the spin changes on the atoms beside the Sn, and hardly on the Sn itself.", "At 3 of the 6 sites a carrier lies mainly on the film's atoms beyond the defect's first neighbours at charge +1, in a trap that the film has anyway or that the defect made."]}, {"charges": "0/−1", "above_valence_edge_in_hse06_ev": {"mean": 3.88, "standard_deviation": 0.54, "sites": 6}, "below_conduction_edge_in_hse06_ev": {"mean": 1.95, "standard_deviation": 0.6, "sites": 6}, "above_valence_edge_by_site_in_hse06_ev": [3.86, 4.26, 3.29, 4.76, 3.57, 3.55], "above_valence_edge_in_r2scan_ev": {"mean": 3.06, "standard_deviation": 0.54, "sites": 6}}, {"charges": "−1/−2", "above_valence_edge_in_hse06_ev": {"mean": 2.97, "standard_deviation": 0.48, "sites": 6}, "below_conduction_edge_in_hse06_ev": {"mean": 2.87, "standard_deviation": 0.48, "sites": 6}, "above_valence_edge_by_site_in_hse06_ev": [3.02, 3.65, 2.4, 3.27, 2.46, 3.01], "above_valence_edge_in_r2scan_ev": {"mean": 2.18, "standard_deviation": 0.41, "sites": 6}}, {"charges": "0/−2", "above_valence_edge_in_hse06_ev": {"mean": 3.42, "standard_deviation": 0.48, "sites": 6}, "below_conduction_edge_in_hse06_ev": {"mean": 2.41, "standard_deviation": 0.51, "sites": 6}, "above_valence_edge_by_site_in_hse06_ev": [3.44, 3.95, 2.85, 4.01, 3.01, 3.28], "above_valence_edge_in_r2scan_ev": {"mean": 2.62, "standard_deviation": 0.42, "sites": 6}}], "vertical_levels": [{"from_charge": "+1", "to_charge": "0", "above_valence_edge_in_hse06_ev": {"mean": 2.89, "standard_deviation": 0.56, "sites": 3}, "below_conduction_edge_in_hse06_ev": {"mean": 2.97, "standard_deviation": 0.33, "sites": 3}, "above_valence_edge_by_site_in_hse06_ev": [3.16, 3.27, null, null, 2.25, null], "notes_on_hse06": ["At 3 of the 6 sites there is no value, as a carrier lay away from the defect, the orbital nearest the gap wasn't the defect's, the changed state wasn't found on it, or a calculation failed. The mean leaves such sites out."]}, {"from_charge": "0", "to_charge": "−1", "above_valence_edge_in_hse06_ev": {"mean": 5.76, "standard_deviation": 0.19, "sites": 5}, "below_conduction_edge_in_hse06_ev": {"mean": 0.09, "standard_deviation": 0.2, "sites": 5}, "above_valence_edge_by_site_in_hse06_ev": [5.77, 6.04, 5.84, null, 5.55, 5.62], "notes_on_hse06": ["At 2 of the 6 sites it lies within the conduction band.", "At 1 of the 6 sites there is no value, as a carrier lay away from the defect, the orbital nearest the gap wasn't the defect's, the changed state wasn't found on it, or a calculation failed. The mean leaves such sites out."]}, {"from_charge": "−1", "to_charge": "0", "above_valence_edge_in_hse06_ev": {"mean": 1.7, "standard_deviation": 0.36, "sites": 6}, "below_conduction_edge_in_hse06_ev": {"mean": 4.13, "standard_deviation": 0.38, "sites": 6}, "above_valence_edge_by_site_in_hse06_ev": [1.78, 2.32, 1.33, 1.83, 1.54, 1.42]}, {"from_charge": "−1", "to_charge": "−2", "above_valence_edge_in_hse06_ev": {"mean": 4.74, "standard_deviation": 0.3, "sites": 6}, "below_conduction_edge_in_hse06_ev": {"mean": 1.09, "standard_deviation": 0.35, "sites": 6}, "above_valence_edge_by_site_in_hse06_ev": [4.7, 5.26, 4.47, 4.95, 4.51, 4.57]}, {"from_charge": "−2", "to_charge": "−1", "above_valence_edge_in_hse06_ev": {"mean": 1.42, "standard_deviation": 0.59, "sites": 6}, "below_conduction_edge_in_hse06_ev": {"mean": 4.41, "standard_deviation": 0.56, "sites": 6}, "above_valence_edge_by_site_in_hse06_ev": [1.59, 2.17, 0.77, 1.78, 0.66, 1.55]}], "u_by_charge_in_hse06_ev": {"−1": {"mean": -0.91, "standard_deviation": 0.35, "sites": 6}}, "states_in_hse06": [{"charge": "+1", "sites_by_where_its_carriers_lie": {"on or beside the defect": 3, "some trapped elsewhere in the film": 3}, "sites_where_it_is_the_lowest_of_the_charges_tried_somewhere_in_the_gap": 6, "sites_by_unpaired_electrons": {"1": 6}, "sites_by_element_with_most_spin": {"O": 6}, "the_guests_spin_and_bonds_are_of": "the 3 of these sites with no carrier elsewhere", "spin_on_the_added_Sn_where_the_state_has_unpaired_electrons": {"mean": -0.01, "standard_deviation": 0.0, "sites": 3}, "bonds_of_the_added_Sn": {"O": {"mean_number": 5.7, "mean_length_angstrom": 2.05}}, "formation_energy_in_r2scan_ev": {"mean": 4.66, "standard_deviation": 0.6, "sites": 6}}, {"charge": "0", "sites_where_it_is_the_lowest_of_the_charges_tried_somewhere_in_the_gap": 6, "sites_by_unpaired_electrons": {"0": 6}, "bonds_of_the_added_Sn": {"O": {"mean_number": 5.3, "mean_length_angstrom": 2.04}}, "formation_energy_in_r2scan_ev": {"mean": 4.94, "standard_deviation": 0.72, "sites": 6}}, {"charge": "−1", "sites_by_where_its_carriers_lie": {"on or beside the defect": 6}, "sites_where_it_is_the_lowest_of_the_charges_tried_somewhere_in_the_gap": 0, "sites_by_unpaired_electrons": {"1": 6}, "sites_by_element_with_most_spin": {"Sn": 6}, "spin_on_the_added_Sn_where_the_state_has_unpaired_electrons": {"mean": 0.44, "standard_deviation": 0.04, "sites": 6}, "bonds_of_the_added_Sn": {"O": {"mean_number": 4.3, "mean_length_angstrom": 2.09}}, "formation_energy_in_r2scan_ev": {"mean": 8.0, "standard_deviation": 0.54, "sites": 6}}, {"charge": "−2", "sites_by_where_its_carriers_lie": {"on or beside the defect": 6}, "sites_where_it_is_the_lowest_of_the_charges_tried_somewhere_in_the_gap": 6, "sites_by_unpaired_electrons": {"0": 6}, "bonds_of_the_added_Sn": {"O": {"mean_number": 3.5, "mean_length_angstrom": 2.12}, "La": {"mean_number": 0.3, "mean_length_angstrom": 3.26}}, "formation_energy_in_r2scan_ev": {"mean": 10.18, "standard_deviation": 0.76, "sites": 6}}], "film": {"cells": 6, "atoms_in_a_cell": {"La": 20, "O": 70, "Si": 20}, "atoms_of_all_its_cells_by_number_of_bonds_in_r2scan": {"La": {"6": 12, "7": 42, "8": 59, "9": 7}, "O": {"2": 26, "3": 247, "4": 147}, "Si": {"4": 120}}, "density_in_r2scan_rvv10_g_per_cm3": 4.7, "static_dielectric_constant_in_r2scan": 13.55, "electronic_dielectric_constant_in_r2scan": 3.26, "gap_in_hse06_ev": 5.83, "gap_in_r2scan_ev": 4.61, "cells_found_to_trap_one_hole_stably_with_nothing_added_in_hse06": "6 of 6", "level_of_that_hole_above_valence_edge_in_hse06_ev": {"mean": 1.02, "standard_deviation": 0.19, "sites": 6}, "cells_found_to_trap_one_electron_stably_with_nothing_added_in_hse06": "6 of 6", "level_of_that_electron_above_valence_edge_in_hse06_ev": {"mean": 5.15, "standard_deviation": 0.28, "sites": 6}}, "run_times": ["a batch of r²SCAN relaxations in our DFT code, 155 runs (110 atoms): 13 to 785 s each on 16 vCPUs (AMD EPYC).", "a batch of HSE06 relaxations in our DFT code, 55 runs (110 atoms): 52 to 1,725 s each on 16 vCPUs (AMD EPYC).", "a batch of HSE06 single points in our DFT code, 6 runs (110 atoms): 224 to 351 s each on 16 vCPUs (AMD EPYC)."]}